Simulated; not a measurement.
{"formula": "AgBi2F12", "space_group": "P-1", "property": "band gap and magnetic moments under pressure", "method": {"name": "r²SCAN+rVV10, from cells of slightly less and more volume with the shape and atoms relaxed, at 0 K", "program": "dft", "known_error": "In our tests of r²SCAN on nine mostly stiff crystals without moments, the gap's dE/d ln V was on average 1.0 eV from the measured one and its dE/dP 7 meV per GPa, though a soft crystal's error per GPa can be many times that, and those tests say nothing of a magnet's slopes."}, "notes": ["Its molecules, chains or layers are only weakly bound to one another, so the modulus, and any slope per GPa, is rough.", "The slopes leave out spin–orbit coupling, which can change them.", "The remaining notes are on the crystal's structure and ground state.", "Without a U, the gap in r²SCAN+rVV10 of a compound with moments on an open d shell can be several times too narrow.", "r²SCAN+rVV10 can choose the wrong magnetic order, or give one to a crystal that really has none."], "caution": "Some of these results are doubtful; see the notes after them.", "values": {"gap_slope_with_pressure_meV_per_GPa": -41.0, "gap_slope_with_log_volume_eV": 0.95, "least_direct_gap_slope_with_log_volume_eV": 0.56, "log_moment_slope_with_log_volume": -0.06, "hydrostatic_bulk_modulus_GPa": 23.2}, "structure": {"cell": {"a": 5.022, "b": 5.493, "c": 8.687, "alpha": 76.87, "beta": 89.71, "gamma": 66.81}, "sites": [["Ag", "1a", 0, 0, 0], ["Bi", "2i", 0.2293, 0.5283, 0.7188], ["F", "2i", 0.1854, 0.2384, 0.2785], ["F", "2i", 0.1668, 0.2657, 0.6167], ["F", "2i", 0.1946, 0.2806, 0.9344], ["F", "2i", 0.2959, 0.7486, 0.8712], ["F", "2i", 0.3133, 0.7605, 0.5342], ["F", "2i", 0.3457, 0.7027, 0.2207]], "relaxed_in": "r²SCAN+rVV10", "starting_structure": "a measured one from the Crystallography Open Database"}, "ground_state": {"method": "r²SCAN+rVV10", "program": "dft", "energy_above_hull_meV_per_atom": 0, "band_gap_eV": 1.07, "band_gap_with_spin_orbit_eV": 1.06, "magnetic_order": "antiferromagnetic"}, "notes_on_the_results": {"notes": ["With 2% less and more volume (steps of 0.02 in ln V), and the shape and atoms relaxed, in the same magnetic order, the pressure changes by +0.50 and −0.43 GPa, which is a bulk modulus of 23.2 GPa. Each 1% of volume changes a by 0.50%, b by 0.30% and c by 0.26%, and the angles too.", "The r²SCAN+rVV10 gap changes by −18 meV when squeezed and by +20 meV when stretched, so dE/d ln V is 0.95 eV and dE/dP is −41.0 meV per GPa.", "The least direct gap changes by −10 meV when squeezed and by +12 meV when stretched, so its dE/d ln V is 0.56 eV and its dE/dP is −24.1 meV per GPa.", "The integral of the spin density's size, which is 0.07 μB per atom, changes by +0.11% when squeezed and by −0.13% when stretched, so d ln m/d ln V is −0.06.", "A slope of under 1 eV in the volume is within the method's error, so even its sign is unsure.", "The remaining notes are on the crystal's structure and ground state.", "Its volume ends 6% smaller than in the measured structure from which it began. The calculation leaves out thermal and zero-point expansion."]}, "run_times": {"this_property": ["r²SCAN+rVV10 relaxation in a fixed cell, 11 runs (30 atoms, 112 k-points, spin-polarised): from 50 s (2 steps) to 2.1 min (7 steps) on 16 vCPUs (AMD EPYC), summing to 15 min.", "r²SCAN+rVV10 single point with band energies, 3 runs (30 atoms, 112 k-points, spin-polarised): from 47 s (bands at 78 k-points) to 54 s (bands at 81 k-points) on 16 vCPUs (AMD EPYC), summing to 2.5 min.", "Together these used 4.7 vCPU-hours."]}}